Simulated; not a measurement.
{"formula": "Zr2Ni3PtSi4", "space_group": "P-4m2", "property": "orbital make-up of the electronic states", "method": {"name": "r²SCAN, with Löwdin's projections of the states", "program": "our DFT code", "known_error": "In our tests on 61 crystals, our DFT code and VASP agreed within 0.05 eV on a centre and 1 point on a share nine times in ten, but another choice of orbitals often changes a share by 10 to 60% of itself, and typically moves a centre by 0.1 eV, or by 0.3 for an early metal's d and 0.7 for a metal's p."}, "notes": ["Our DFT code projects the states on free atoms' orbitals, made orthogonal by Löwdin's method, and our own script averages over energy, so counts and shares are approximate.", "A shell's centre is the mean energy of the middle 80% of its filled states, over all its element's atoms, and its marks are the means around their 10% and 90% points. Its count includes its share of the bonds, so a formally empty shell has one too.", "Energies are from the Fermi level, and states are counted down to −12 eV, or −17 for Zr 4d and Si 3p. A shell may have gaps between its marks, so its centre is a mean and needn't be a level. Weight in a distant band can pull a mark far out, and the centre too.", "Densities of states are of both spins, and are converged to about 5%, except beside narrow peaks and in dips. Those at the Fermi level are averaged over about 0.1 eV, so beside a steep edge they take in its tail.", "The rest of the states lies in shells that aren't named, such as most elements' outer s, or in no orbital, as between the atoms. Most metals' empty p shells aren't projected on, so their neighbours' counts and shares take in part of that weight.", "These states are calculated without spin–orbit coupling, which would split Pt 5d."], "structure": {"cell": {"a": 3.883, "c": 9.357}, "sites": [["Zr", "2g", 0, 0.5, 0.263], ["Ni", "1a", 0, 0, 0], ["Ni", "2g", 0, 0.5, 0.6201], ["Pt", "1b", 0.5, 0.5, 0], ["Si", "1c", 0.5, 0.5, 0.5], ["Si", "1d", 0, 0, 0.5], ["Si", "2g", 0, 0.5, 0.8551]], "relaxed_in": "r²SCAN", "starting_structure": "a calculated one from the Alexandria database"}, "values": {"filled_shells": {"Zr 4d": {"electrons_per_atom": 3.2, "centre_eV": -2.81, "lower_mark_eV": -7.4, "upper_mark_eV": -0.5}, "Ni 3d": {"electrons_per_atom": 8.9, "centre_eV": -2.97, "lower_mark_eV": -4.9, "upper_mark_eV": -1.5}, "Pt 5d": {"electrons_per_atom": 8.9, "centre_eV": -4.95, "lower_mark_eV": -7.0, "upper_mark_eV": -2.2}, "Si 3p": {"electrons_per_atom": 3.0, "centre_eV": -4.57, "lower_mark_eV": -8.0, "upper_mark_eV": -1.4}}, "states_at_the_fermi_level_per_eV_per_atom": 0.4, "mean_states_per_eV_per_atom_in_ranges_from_the_fermi_level": {"−1.5 to 0 eV": 0.43, "−0.3 to 0 eV": 0.4, "0 to 0.3 eV": 0.51, "0 to 1.5 eV": 0.34}, "shares_at_the_fermi_level_percent": {"Zr 4d": 34, "Ni 3d": 31, "Si 3p": 15, "Pt 5d": 11, "the rest": 9}, "states_at_the_fermi_level_per_eV_per_atom_of_its_element": {"Zr 4d": 0.68, "Ni 3d": 0.42, "Pt 5d": 0.46, "Si 3p": 0.15}}, "ground_state": {"method": "r²SCAN", "program": "our DFT code", "energy_above_hull_meV_per_atom": 15, "magnetic_order": "none"}, "notes_on_the_results": {"notes": ["Within 1.5 eV of the Fermi level the density of states, per eV and atom and averaged over about 0.1 eV, is highest (0.72) at the lower end of that range. Within 1.5 eV of the Fermi level it is lowest (0.18) at +1.20 eV."]}, "run_times": {"this_property": ["Our DFT code, r²SCAN single point with density of states, 3 runs (10 atoms, 2,023-point k-mesh for the density of states, spin-polarised): from 95 s (324 k-points) to 3.9 min (1,176 k-points) on 16 vCPUs (AMD EPYC), summing to 8.7 min."]}}